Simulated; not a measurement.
{"step": "Ir(EtCp)(chd)* → Ir(cyclo[C(CHCH3)CHCHCHCH])(chd)* + H*", "covered_by": "CO*, 9 in the cell, or 5.6 a nm²", "abbreviations": {"EtCp": "ethylcyclopentadienyl, C7H9", "chd": "1,3-cyclohexadiene, C6H8"}, "face": "Ir(111)", "about": "Part of a network of reactions for the thermal atomic layer deposition of Ir on itself. The slab was cut from the crystal at rev-vdW-DF2's lattice (a = 3.859 Å), and is 11.1 Å thick, with its lowest 67% of atoms held. In rev-vdW-DF2's tests of this slab with Cl, CO and an adatom, a finer k-mesh than the energies' moved an energy of adsorption by up to 0.02 eV (1.0%), a wider cell (where the site was the same) by 0.05 eV (2.3%), and more held layers by 0.06 eV (2.9%), where the percentages are of those energies' mean size.", "method": "Plane-wave PAW DFT in our DFT code. rev-vdW-DF2 made the structures and vibrations, from starts that learned potentials proposed, and r²SCAN+rVV10, optB88-vdW and RPBE are single points on those structures. optB88-vdW is close kin to rev-vdW-DF2, so their agreement shows little. RPBE has no dispersion, so it binds large fragments too weakly, to the slab and to each other. A star marks what is adsorbed. Energies are electronic, with no zero-point energy unless they say so. PET-MAD ran with D3 dispersion. The slab is Ir150, with its lowest 100 atoms held, in a cell of 1.61 nm² by 32.5 Å, with a dipole correction. Its k-mesh is 2×2 shifted for structures and 3×3 shifted for energies, which are extrapolated from a Gaussian smearing of 0.2 eV. Each energy had a search for lower electronic states. rev-vdW-DF2's also tested for a magnet, and the other methods have spin only where it found one. In a bond or a structure the slab's atoms are marked (s) and the layer's (l), and z is from the slab's highest atom under the layer alone. Atoms count as bonded within 1.22 times the sum of their covalent radii plus 0.1 Å, and hollows of different stacking aren't told apart. Wavenumbers are with the slab held still, so by the reduced mass the stretch of a bond to one of its atoms is too low, by up to about half where that atom is much the lighter. The layer is held still too, so the stretch of a heavy atom's bond to one of its light atoms can be several times too low. The layer's copies are spectators, and whatever the equation names is added to them. Every structure has that same count, which stay whole on the slab but are arranged anew, and its energy is taken against the layer alone, as its own search arranged it, which needn't be the lowest way. What is added can squeeze the spectators into the rest of a small cell, which can cost more than on a wide face at this coverage. Only a metal atom that is added, bare or in a complex, may bond to spectators, and not if one of its ligands is their like. Any other bond to one counts as another species, and so as another step. Whether such a layer would form, or last at a process's temperature, isn't tested here. Each reactant and product is at its lowest found, in a cell of its own with the whole layer. But Ir(EtCp)(chd)* was sought by landing the free molecule, so a lower form may lie behind a barrier. A path may pass through such a form, and the values still count from the given one.", "the_layer_alone_in_rev-vdW-DF2": {"copies_by_their_bonds": {"C to 1 Ir": 9}}, "search": "The learned potential PET-MAD began 18 scans and 40 guesses with the bonds half made, tried tops in 64 further arrangements of the spectators, and refined the lowest. DFT tried 3 of its lowest paths, and a lower one may exist. Moves between sites, of the spectators too, are taken to be faster than the step.", "known_errors": ["Against 15 barriers of small molecules on Ru, Rh, Ir and NiAl, derived from measurements (three are those of functionals that match molecular beams, one of them RPBE), the mean absolute error was 0.41 eV (46% of the mean size) in rev-vdW-DF2, 0.50 (55%) in r²SCAN+rVV10, 0.35 (39%) in optB88-vdW and 0.16 (18%) in RPBE. On average rev-vdW-DF2 put the 7 from the gas 0.56 eV (77%) too low, the 5 splittings on the surface 0.29 eV (31%) too low and the 3 recombinations 0.28 eV (22%) too high. In rev-vdW-DF2, 29 differences between them of over 0.2 eV (0.87 on average) were 58% off, and 86% had the right sign. So rev-vdW-DF2 missed our pass mark (0.2 eV and 25%, with differences under 50% off and 85% right in sign). RPBE met it. Trends between faces are barely tested. No measured case had a halogen, a precursor or a large ligand, or was on Mo or a silicide.", "In all 26 whole reactions that were checked against tabulated enthalpies (of metal halides, carbonyls and RuO₄), all four methods put the way from the gaseous precursor to the film too far uphill, by a mean 1.6 to 1.9 eV a molecule (47% to 57% of the mean size). Their spread doesn't show this error, and how it's shared among the steps is unknown.", "That check is of clean faces. Among spectators only two values were checked, water's binding among O on Ru and CO's barrier to burning among O on Rh (with 0.44 of a layer, against the measured 0.5), and the mean absolute error was 0.18 eV (20% of the mean size) in rev-vdW-DF2, 0.33 (37%) in r²SCAN+rVV10, 0.18 (21%) in optB88-vdW and 0.27 (30%) in RPBE. These are too few for a pass.", "A lower arrangement may exist. A fragment that is no step's reactant has seldom had such a start.", "Of 161 random states and tops on covered faces, a search twice as long from another seed found one lower by over 0.1 eV for 29 (18%), by 1.12 eV at most, and only a higher one for 25. It found one for 1 of the 2 that had none.", "In 14 random cases with no spin in the narrower cells, VASP's r²SCAN+rVV10 gave the saddles' heights over their two ends within 0.008 eV of this program's on average (1.0% of their mean size), and 0.04 eV at worst."], "outcome": "The top is a saddle that was converged on DFT's forces, with a negative curvature along its mode. DFT relaxations from its two sides gave the structures before and after it. Those could stop at 0.05 eV/Å, so either may be a shelf and no true minimum.", "top_above_the_reactants_eV": {"covered": {"rev-vdW-DF2": 0.79, "r²SCAN+rVV10": 0.74, "optB88-vdW": 0.92, "RPBE": 1.13, "range": "0.39 eV, 44% of their mean size (0.18 eV without RPBE)"}, "clean": {"rev-vdW-DF2": 0.61, "r²SCAN+rVV10": 0.62, "optB88-vdW": 0.73, "RPBE": 0.77}}, "top_above_the_free_molecule_eV": {"covered": {"rev-vdW-DF2": -0.42, "r²SCAN+rVV10": -0.81, "optB88-vdW": -0.5, "RPBE": 2.0, "range": "2.81 eV, 301% of their mean size (0.39 eV without RPBE)", "signs": "differ, but only by RPBE's"}, "clean": {"rev-vdW-DF2": -0.68, "r²SCAN+rVV10": -1.09, "optB88-vdW": -0.66, "RPBE": 1.32}}, "rise_of_the_top_from_the_clean_face_eV": {"rev-vdW-DF2": 0.26, "r²SCAN+rVV10": 0.28, "optB88-vdW": 0.16, "RPBE": 0.68, "range": "0.52 eV, 151% of their mean size (0.12 eV without RPBE)", "signs": "agree"}, "rates": {"about": "By transition-state theory, at kT/h over the highest in free energy of the top and the two sides, with no tunnelling, diffusion or count of equivalent paths. Where two fragments meet, a constant is per site, and is to be multiplied by both coverages. The adsorbate's atoms vibrate harmonically on a rigid slab, with imaginary modes and those under 50 cm⁻¹ raised to that, which understates the entropy of what is loosely bound. They leave out the layer's own vibrations and the entropy of its arrangements. The products apart have no energy here, so no rise to them is counted.", "°C": [200, 300, 400], "forward": {"rev-vdW-DF2_zero_point_change_to_the_top_eV": -0.15, "rev-vdW-DF2_prefactor_over_the_top_at_300_°C_per_s": "2.3e+12", "log10_rate_constant_per_s": {"rev-vdW-DF2": [5.4, 6.7, 7.6], "r²SCAN+rVV10": [6.0, 7.2, 8.0], "optB88-vdW": [4.1, 5.6, 6.6], "RPBE": [1.8, 3.7, 5.1], "range": [4.2, 3.5, 2.9], "range_without_RPBE": [1.9, 1.6, 1.4]}}, "from_the_gas": {"about": "Of an ideal gas that is trapped at every collision, and then either leaves or takes this step, on 15 sites a nm². It assumes a free way to where the path begins, which may be a ready hole in the layer, so the real chance may be orders of magnitude lower.", "collisions_per_site_and_s_at_10_Pa": [4200.0, 3800.0, 3500.0], "log10_chance_per_collision_if_the_way_in_is_free": {"rev-vdW-DF2": [-0.4, -1.1, -1.6], "r²SCAN+rVV10": [0.0, 0.0, 0.0], "optB88-vdW": [-0.1, -0.5, -1.0], "RPBE": [-26.0, -22.3, -19.7], "range": [26.0, 22.3, 19.7], "range_without_RPBE": [0.4, 1.1, 1.6]}}}, "in_rev-vdW-DF2": {"apart": {"Ir(EtCp)(chd)*": "C to 1 Ir", "H*": "H to 1 Ir"}, "along_the_path": {"before": {"eV_against_the_top_on_the_structures_mesh": -0.5, "parting_C6–H8_Å": 1.14, "bonded": "C to 1 Ir"}, "top": {"eV_against_the_top_on_the_structures_mesh": 0.0, "parting_C6–H8_Å": 1.52, "bonded": "C to 1 Ir (×2); H to 1 Ir"}, "after": {"eV_against_the_top_on_the_structures_mesh": -0.54, "parting_C6–H8_Å": 2.35, "bonded": "C to 1 Ir (×2); H to 2 Ir"}}, "at_the_top": {"bonds_to_the_slab_Å": {"C6–Ir(s)": [2.38], "H8–Ir(s)": [1.65], "C10–Ir(s)": [2.26]}, "own_bonds_Å": {"C2–C6": 1.52, "Ir1–C9": 2.23, "C6–C9": 1.47, "Ir1–C10": 2.38, "C9–C10": 1.49, "Ir1–C12": 2.25, "C10–C12": 1.46, "Ir1–C14": 2.21, "C12–C14": 1.42, "Ir1–C16": 2.23, "C9–C16": 1.43, "C14–C16": 1.45, "Ir1–C18": 2.15, "Ir1–C20": 2.12, "C18–C20": 1.43, "Ir1–C22": 2.12, "C20–C22": 1.45, "C22–C24": 1.51, "C24–C27": 1.54, "Ir1–C30": 2.18, "C18–C30": 1.43, "C27–C30": 1.52}, "bader_charge_e": 0.46, "bader_charges_e": {"Ir1": 0.51, "C2": 0.03, "C6": -0.06, "C9": -0.09, "C10": -0.15, "C12": -0.08, "C14": -0.09, "C16": -0.1, "C18": -0.1, "C20": -0.1, "C22": -0.06, "C24": 0.06, "C27": 0.06, "C30": -0.09}, "work_function_eV": {"the_layer_alone": 6.1, "with_it": 4.67}, "wavenumbers_cm-1": "825i 27 30 41 56 63 79 86 109 130 164 199 220 231 256 311 319 366 369 408 422 439 451 478 514 544 567 611 617 659 753 785 805 811 835 837 846 865 870 876 898 910 926 947 968 985 995 1002 1006 1015 1021 1050 1053 1059 1097 1128 1151 1167 1215 1224 1239 1245 1301 1310 1317 1343 1351 1365 1381 1395 1412 1421 1434 1435 1440 1450 1941 2911 2925 2938 2940 2963 2982 2983 3007 3019 3041 3044 3082 3099 3122 3146 3157", "to_the_nearest_spectators_Å": ["H15–O(l) 2.49", "H17–O(l) 2.61", "H3–O(l) 2.62"], "structure_Å": "Ir1 0.00 0.00 4.46; C2 1.98 -3.02 3.19; H3 2.99 -2.60 3.28; H4 1.52 -3.05 4.19; H5 2.08 -4.05 2.81; C6 1.08 -2.20 2.26; H7 0.11 -2.69 2.15; H8 2.22 -2.22 1.26; C9 0.93 -0.77 2.59; C10 -0.19 0.07 2.09; H11 -1.22 -0.34 2.09; C12 0.02 1.39 2.70; H13 -0.66 2.23 2.62; C14 1.29 1.40 3.34; H15 1.77 2.26 3.80; C16 1.87 0.07 3.24; H17 2.85 -0.21 3.60; C18 -1.65 -0.68 5.65; H19 -2.62 -0.84 5.16; C20 -1.24 0.63 6.06; H21 -1.89 1.50 5.97; C22 0.15 0.69 6.46; H23 0.57 1.69 6.58; C24 0.74 -0.38 7.36; H25 1.84 -0.29 7.34; H26 0.44 -0.18 8.40; C27 0.29 -1.78 6.90; H28 1.16 -2.40 6.64; H29 -0.24 -2.31 7.71; C30 -0.63 -1.68 5.70; H31 -0.85 -2.62 5.19; Ir(s) 1.30 -2.26 -0.11; Ir(s) -0.07 0.12 -0.17; O(l) 2.81 4.36 2.96; O(l) 5.37 0.06 3.01; O(l) 5.11 -4.10 2.93"}}, "notes": ["In RPBE the reactant lies above the free molecule at this structure, so barriers and rates from that state mean little there."], "doubts": ["The barrier to getting through the layer from the gas has no estimate here, and may be what limits this step."], "run_times": ["a search for a fragment's layers with the learned potential PET-MAD (212 atoms): 5,103 s on 16 vCPUs (AMD EPYC).", "anneals by molecular dynamics, and relaxations with a learned potential, and not DFT (168 atoms): 141 s on one shared H100.", "relaxations with a learned potential, and not DFT (168 atoms): 1 s on one shared H100.", "rev-vdW-DF2 relaxation of a slab in our DFT code, 4 runs (168 atoms): 200 to 463 s each on 16 vCPUs (AMD EPYC, Intel Xeon).", "a run of our DFT code that needed more memory, 3 runs (168 to 199 atoms): 357 to 912 s each on 16 vCPUs (AMD EPYC, Intel Xeon).", "rev-vdW-DF2 single point on a slab in our DFT code, with a search for lower electronic states, 2 runs (168 atoms): 722 to 909 s each on 32 vCPUs (AMD EPYC, Intel Xeon).", "a search for a fragment's poses with the learned potential PET-MAD (181 atoms): 1,815 s on 16 vCPUs (AMD EPYC).", "a search for a step's saddles with the learned potential PET-MAD, 2 runs (181 to 199 atoms): 2,364 to 2,466 s each on 16 vCPUs (AMD EPYC, Intel Xeon).", "a search for a fragment's poses among spectators with the learned potential PET-MAD (199 atoms): 945 s on 16 vCPUs (AMD EPYC).", "rev-vdW-DF2 search for a saddle and its ends in our DFT code, with the learned potential PET-MAD choosing the steps (199 atoms): 10,839 s on 16 vCPUs (Intel Xeon).", "r²SCAN+rVV10 single point on a slab in our DFT code, with a search for lower electronic states, 2 runs (168 to 199 atoms): 895 to 1,124 s each on 16 vCPUs (AMD EPYC).", "optB88-vdW single point on a slab in our DFT code, with a search for lower electronic states, 2 runs (168 to 199 atoms): 353 to 592 s each on 16 vCPUs (Intel Xeon).", "RPBE single point on a slab in our DFT code, with a search for lower electronic states, 2 runs (168 to 199 atoms): 244 to 311 s each on 16 vCPUs (AMD EPYC, Intel Xeon).", "rev-vdW-DF2 single point on a slab in our DFT code, with a search for lower electronic states (168 atoms): 229 s on 16 vCPUs (Intel Xeon).", "a run of our DFT code that needed more memory (199 atoms): 1,401 s on 32 vCPUs (Intel Xeon).", "rev-vdW-DF2 single point on a slab in our DFT code, with a search for lower electronic states (199 atoms): 1,030 s on 60 vCPUs (AMD EPYC).", "rev-vdW-DF2 force constants of an adsorbate by finite differences in our DFT code, 6 runs (199 atoms): 1,879 to 5,884 s each on 16 vCPUs (AMD EPYC, Intel Xeon)."]}